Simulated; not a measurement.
{"property": "binding energies and charge levels of a defect pair", "host": "bulk 2H-MoS₂", "formula": "MoS2", "space_group": "P6_3/mmc", "defect": "Se on a site of S next to Ti on a site of Mo", "symbol": "Se_S–Ti_Mo", "method": "The defects' values and the gaps are calculated by DFT, and not measured. The main ones are the hybrid HSE06's, with r²SCAN's beside them where those were obtained. The program is the DFT code (and for some runs version 0.2.0), a plane-wave PAW code, at 420 eV, with one mean-value k-point in each supercell. In every functional the cell is held at the measured lattice, and the host's sites and the distances between them are r²SCAN's. At each charge r²SCAN relaxed many starts in the small cell (sites, bonds made or broken, spins and random moves), and the best of those in the main cell. HSE06 then relaxed the best few at the charges that might be stable, with further starts where a carrier might settle on one atom. Charged cells have Kumagai and Oba's correction (Phys. Rev. B 89, 195205), by our own code, with the static permittivity. Band edges are the perfect crystal's in the same functional, a hybrid's from a coarse mesh plus r²SCAN's change to a fine one, and they aren't shifted to the measured gap. As a check of the size, r²SCAN's lowest structures were relaxed again in the large cell. There is no spin–orbit coupling, dispersion term or vibrational energy. Each run's spin is collinear and fixed. Open shells with no net spin were tried only on dangling bonds in a covalent crystal, or where some moments had turned over by themselves. Holes on separate anions were mostly tried only with parallel spins, so their net spin is undecided.", "known_error": "Against 60 measured levels of pairs, most of them in Si and none a deep one in an oxide, this method's HSE06 missed by 0.09 eV on average and by at most 0.42, so close levels or spins may be in the wrong order, and 14 of the 60 came out metastable or at or beyond a band's edge. Against 18 measured binding energies HSE06 missed by 0.21 eV on average and by at most 0.74, nearly always binding too strongly. Other functionals' values weren't checked against measurements. Levels in wide-gap oxides and nitrides are probably less sure, since they move with the share of exact exchange. The large cell moved about 95% of r²SCAN's levels and bindings by 0.09 eV or less, though it tends to move a layered host's further. Searching 61 defects again, with three times the random moves, found a lower state in HSE06 for 5 of them, by 0.2 to 0.5 eV, and at 7 of 183 stable charges.", "definitions": "The two parts are nearest neighbours of their kinds of site, and an interstitial lies beside its partner or on an atom beside it. A binding energy is the separate parts' energy less the pair's, so it's positive where they attract. At a fixed charge the parts share it in the cheapest way that their counted states allow, which may leave a hole (h⁺) or an electron (e⁻) to the crystal. At a given Fermi level each has its own stable charge, and electrons come and go at that level. A neutral defect is the lowest of its neutral state and its charged ones with their carriers given to the crystal, at the band's edge or self-trapped. Each charge has the lowest sites, shape and spin that were found for it, so a level may join states on unlike sites. Levels are thermodynamic. Stable charges, structures and unlabelled values are HSE06's. A level at or just beyond an edge is of a localised state, and may lie inside the real gap, above all where HSE06's is too narrow. Another functional's values are for the same charges, from its own valence band, and may lie outside its own gap. They're left out where no such state was obtained in it, or its lowest isn't counted. A state isn't counted if a carrier has over 30% of its weight spread on the far half of the atoms, so shallow, hydrogen-like levels are missing, and such a donor or acceptor shows as charged across the gap. Nor is one in which the host breaks down at an extreme charge, by joining its anions with more holes than the parts bring or by further atoms leaving their sites, though most that have a milder charge's shape do count, as do most pairs with v_O at +2. Such states weren't searched in full. A state's energy is its cell's less the perfect cell's, with its electrons exchanged at the valence band's top and no reservoir for its atoms. Its nearest atoms are in Å from its middle. An atom's moment is the spin in its share of the cell, which can be a neighbour's dangling bond's. A small v is a vacancy.", "notes_with_values_in_HSE06_unless_they_name_another_method": [], "band_gap_eV": {"HSE06": 1.44, "r2SCAN": 1.0}, "binding_energies": {"at_fixed_charge": [{"reaction": "Se_S(0) + Ti_Mo(0) → Se_S–Ti_Mo(0)", "binding_eV": {"HSE06": -0.05, "r2SCAN": -0.04, "r2SCAN_in_the_large_cell": -0.03}}, {"reaction": "Se_S(0) + Ti_Mo(-1) → Se_S–Ti_Mo(-1)", "binding_eV": {"HSE06": -0.04, "r2SCAN": -0.03, "r2SCAN_in_the_large_cell": -0.03}}, {"reaction": "Se_S(0) + Ti_Mo(-2) → Se_S–Ti_Mo(-2)", "binding_eV": {"HSE06": -0.02, "r2SCAN": -0.02, "r2SCAN_in_the_large_cell": -0.02}}], "by_fermi_level_in_HSE06": [{"fermi_level": "the valence band's top", "reaction": "Se_S(0) + Ti_Mo(0) → Se_S–Ti_Mo(0)", "binding_eV": {"HSE06": -0.05}}, {"fermi_level": "mid-gap", "reaction": "Se_S(0) + Ti_Mo(-2) → Se_S–Ti_Mo(-2)", "binding_eV": {"HSE06": -0.02}}, {"fermi_level": "the conduction band's bottom", "reaction": "Se_S(0) + Ti_Mo(-2) → Se_S–Ti_Mo(-2)", "binding_eV": {"HSE06": -0.02}}], "between_neutral_defects_in_HSE06": {"binding_eV": {"HSE06": -0.05}, "with_their_carriers_in_the_crystal": []}, "further_apart_in_r2SCAN": {"charge": -2, "about": "Some pairings beyond nearest neighbours, on the nearest pair's kinds of site, each relaxed once at its spin, with no search. A negative energy means that it's bound more strongly.", "pairings": [{"sites_apart_Å": 3.98, "energy_above_the_nearest_pair_eV": {"r2SCAN": -0.05}}, {"sites_apart_Å": 4.61, "energy_above_the_nearest_pair_eV": {"r2SCAN": -0.06}}, {"sites_apart_Å": 5.08, "energy_above_the_nearest_pair_eV": {"r2SCAN": -0.02}}, {"sites_apart_Å": 5.08, "energy_above_the_nearest_pair_eV": {"r2SCAN": 0.02}}, {"sites_apart_Å": 5.08, "energy_above_the_nearest_pair_eV": {"r2SCAN": 0.03}}]}}, "stable_charges_in_HSE06": [0, -1, -2], "charge_transition_levels": [{"transition": "(0/-1)", "above_valence_band_eV": {"HSE06": 0.16, "r2SCAN": 0.07, "r2SCAN_in_the_large_cell": 0.08}, "below_conduction_band_in_HSE06_eV": 1.27}, {"transition": "(-1/-2)", "above_valence_band_eV": {"HSE06": 0.59, "r2SCAN": 0.42, "r2SCAN_in_the_large_cell": 0.38}, "below_conduction_band_in_HSE06_eV": 0.85}], "parts_alone": {"Se_S": {"stable_charges_in_HSE06": [0], "charge_transition_levels": []}, "Ti_Mo": {"stable_charges_in_HSE06": [0, -1, -2], "charge_transition_levels": [{"transition": "(0/-1)", "above_valence_band_eV": {"HSE06": 0.17, "r2SCAN": 0.08, "r2SCAN_in_the_large_cell": 0.09}, "below_conduction_band_in_HSE06_eV": 1.26}, {"transition": "(-1/-2)", "above_valence_band_eV": {"HSE06": 0.61, "r2SCAN": 0.44, "r2SCAN_in_the_large_cell": 0.39}, "below_conduction_band_in_HSE06_eV": 0.82}]}}, "states": [{"method": "HSE06", "charge": 0, "stable_for_fermi_levels_eV": [0.0, 0.16], "net_spin_μB": 0, "structure": "One Se lies on a 3-fold site of S, with 2 Mo at 2.50 Å, 1 Ti at 2.52 Å and 6 S at 3.15 to 3.22 Å. One Ti lies on a 6-fold site of Mo, with 5 S at 2.39 to 2.40 Å and 1 Se at 2.52 Å. Those two atoms are 2.52 Å apart.", "energy_eV": {"HSE06": -2109.076}, "of_which_Kumagai_Oba_correction_eV": 0, "nearest_atoms": ["Se 0.81 -0.47 -0.84", "Ti -0.81 0.47 0.84", "S 0.81 -0.47 2.31", "S -2.40 -0.47 2.36", "S -2.41 -0.47 -0.68", "S -0.79 2.32 2.36", "S -0.80 2.33 -0.67", "Mo 2.42 0.45 0.83", "Mo 0.82 -2.33 0.83", "S -0.80 -3.20 -0.69", "S 3.99 -0.47 -0.70", "S 2.37 2.30 -0.69", "Mo -3.99 0.44 0.84", "Mo -2.38 3.24 0.84", "S 2.40 -3.23 -0.70", "Mo -2.41 -2.31 0.84", "Mo 0.80 3.24 0.84"], "next_state_found": {"method": "HSE06", "higher_by_eV": {"HSE06": 0.23}, "net_spin_μB": 2, "structure": "One Se lies on a 3-fold site of S, with 2 Mo at 2.50 to 2.52 Å, 1 Ti at 2.53 Å and 7 S at 3.16 to 3.22 Å. One Ti lies on a 6-fold site of Mo, with 5 S at 2.38 to 2.41 Å and 1 Se at 2.53 Å. Those two atoms are 2.53 Å apart. Its largest moments, in μB, are 0.37 on Mo, 0.36 on Mo, 0.20 on Ti, 0.17 on Mo, 0.11 on Mo and 0.10 on Mo."}}, {"method": "HSE06", "charge": -1, "stable_for_fermi_levels_eV": [0.16, 0.59], "net_spin_μB": 1, "structure": "One Se lies on a 3-fold site of S, with 2 Mo at 2.50 to 2.51 Å, 1 Ti at 2.52 Å and 7 S at 3.17 to 3.23 Å. One Ti lies on a 6-fold site of Mo, with 5 S at 2.39 to 2.40 Å and 1 Se at 2.52 Å. Those two atoms are 2.52 Å apart. Its largest moments, in μB, are 0.11 on Mo, 0.10 on Ti, 0.10 on Mo, 0.10 on Mo, 0.10 on Mo and 0.10 on Mo.", "energy_eV": {"HSE06": -2108.912}, "of_which_Kumagai_Oba_correction_eV": 0.148, "nearest_atoms": ["Se 0.81 -0.47 -0.84", "Ti -0.81 0.47 0.84", "S 0.81 -0.47 2.32", "S -2.40 -0.47 2.37", "S -2.41 -0.47 -0.68", "S -0.79 2.32 2.37", "S -0.80 2.32 -0.68", "Mo 2.42 0.46 0.83", "Mo 0.82 -2.33 0.83", "S -0.80 -3.21 -0.69", "Mo -3.99 0.44 0.85", "S 3.99 -0.47 -0.70", "S 2.38 2.30 -0.69", "Mo -2.38 3.24 0.85", "S 2.40 -3.23 -0.70", "Mo -2.40 -2.31 0.84", "Mo 0.80 3.24 0.84"]}, {"method": "HSE06", "charge": -2, "stable_for_fermi_levels_eV": [0.59, 1.44], "net_spin_μB": 0, "structure": "One Se lies on a 3-fold site of S, with 1 Ti at 2.51 Å, 2 Mo at 2.51 Å and 7 S at 3.18 to 3.20 Å. One Ti lies on a 6-fold site of Mo, with 5 S at 2.39 Å and 1 Se at 2.51 Å. Those two atoms are 2.51 Å apart.", "energy_eV": {"HSE06": -2108.323}, "of_which_Kumagai_Oba_correction_eV": 0.54, "nearest_atoms": ["Se 0.80 -0.47 -0.84", "Ti -0.80 0.47 0.84", "S -2.38 -0.47 2.38", "S 0.81 -0.47 2.34", "S -2.39 -0.47 -0.69", "S -0.78 2.30 2.38", "S -0.79 2.31 -0.69", "Mo 2.43 0.46 0.84", "Mo 0.81 -2.33 0.84", "Mo -3.98 0.45 0.85", "Mo -2.38 3.22 0.85", "S -0.79 -3.21 -0.69", "S 3.99 -0.47 -0.69", "S 2.39 2.29 -0.68", "S 2.40 -3.23 -0.69", "Mo 0.81 3.22 0.85", "Mo -2.38 -2.31 0.85"]}], "search": {"charges_tried": [-4, -3, -2, -1, 0, 1, 2], "r2SCAN_relaxations_in_the_small_cell": 244, "r2SCAN_relaxations_in_the_main_cell": 11, "HSE06_relaxations": 7}, "host_crystal": {"lattice": "measured (Physical Review B 65, 0921051, 2002), with the atoms relaxed in r²SCAN", "primitive_cell_Å": ["3.1690 0.0000 0.0000", "-1.5845 2.7444 0.0000", "0.0000 0.0000 12.3240"], "atoms_Å": ["Mo 0.0000 1.8296 3.0810", "Mo 1.5845 0.9148 9.2430", "S 0.0000 1.8296 7.6898", "S 1.5845 0.9148 4.6342", "S 1.5845 0.9148 1.5278", "S 0.0000 1.8296 10.7962"], "static_permittivity_in_r2SCAN_xx_yy_zz": [14.9, 14.9, 6.0], "supercells": {"small": {"atoms": 72, "nearest_image_Å": 11}, "main": {"atoms": 120, "nearest_image_Å": 12.7, "matrix": [[4, 0, 0], [0, -1, -1], [3, 5, 0]], "k_point": [0.23, 0.27, 0.25]}, "large": {"atoms": 240, "nearest_image_Å": 17.6}}}, "run_times": ["search of many r²SCAN relaxations, four at a time, in the small cell, 10 runs (72 atoms): 792 to 1,761 s each on 16 vCPUs (AMD EPYC).", "r²SCAN relaxation, in the main cell, 18 runs: 61 to 456 s each on 8 vCPUs (AMD EPYC).", "HSE06 band edges, in the primitive cell (6 atoms): 14 s on 32 vCPUs (AMD EPYC).", "r²SCAN band edges, in the primitive cell, 2 runs (6 atoms): 10 s each on 32 vCPUs (AMD EPYC).", "HSE06 relaxation, in the main cell, 8 runs: 6 to 14 s each on one H100.", "r²SCAN relaxation, in the large cell: 50 s on 32 vCPUs (AMD EPYC).", "r²SCAN relaxation, in the large cell, 3 runs: 6 to 8 s each on one H100."]}